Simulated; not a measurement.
{"formula": "CuC10N2H8I2Cl2", "space_group": "P-1", "property": "relaxed structure and formation energy", "method": {"name": "r²SCAN+rVV10", "program": "dft", "known_error": "On molecular and organic crystals with hydrogen in our tests, none with a Hubbard U, it put 14 formation energies 0.1 eV per atom below their measured enthalpies, and made volumes 5% too small, on average. Its competing phases and elements may have used any of our builds. Put on one zero, their energies agreed within 0.13 meV per atom in nine of ten, but about one magnetic run in fifty ended in another state."}, "notes": ["The values with spin–orbit coupling rest on a further run, with no atom moved and the spins started along c. All the others leave it out.", "The hull is built from a list of measured and predicted phases of these elements, in the same method. Most of those were relaxed by a learned potential and then loosely by DFT, which in a few left the potential's cell as it was.", "In our tests the cohesive energies of 22 transition metals missed by 0.4 eV per atom on average, and a compound carries its elements' errors in proportion.", "The formation energy leaves out zero-point energy, which matters with so much hydrogen.", "The cohesive energy is relative to free atoms, and not to free molecules.", "An organic compound can lie far above the hull and still keep, since its bonds change only over high barriers.", "A label such as H1 counts that element's sites, in the structure's order.", "Our list of phases has no other structure of this formula, so none was compared.", "r²SCAN binds monovalent Cu in halides too weakly against divalent Cu and the metal, by 0.3 to 0.5 eV for each Cu atom in our tests against measurement. So it makes the real CuCl, CuBr and CuI unstable, and halides with less Cu too stable.", "Its gap is called direct or indirect in the zone of the magnetic cell, which is twice as large as the crystal's primitive cell and folds its bands.", "Without a U, the gap in r²SCAN+rVV10 of a compound with moments on an open d shell can be several times too narrow.", "r²SCAN+rVV10 can choose the wrong magnetic order, or give one to a crystal that really has none."], "structure": {"cell": {"a": 4.003, "b": 8.353, "c": 10.055, "alpha": 91.06, "beta": 93.93, "gamma": 99.29}, "sites": [["N", "2i", 0.0341, 0.1717, 0.8649], ["H", "2i", 0.0874, 0.5087, 0.608], ["H", "2i", 0.1297, 0.4488, 0.1716], ["H", "2i", 0.1559, 0.6745, 0.0087], ["H", "2i", 0.2144, 0.0276, 0.7265], ["Cu", "1a", 0, 0, 0], ["C", "2i", 0.0458, 0.5622, 0.1964], ["C", "2i", 0.0604, 0.6856, 0.1059], ["C", "2i", 0.0709, 0.413, 0.6794], ["C", "2i", 0.1426, 0.1452, 0.7444], ["C", "2i", 0.163, 0.264, 0.6493], ["I", "2i", 0.3089, 0.217, 0.4582], ["Cl", "2i", 0.4208, 0.1569, 0.1343]], "relaxed_in": "r²SCAN+rVV10", "before_relaxation": {"source": "a measured one from the Crystallography Open Database", "space_group": "P-1", "cell": {"a": 4.01, "b": 8.489, "c": 10.14, "alpha": 90.86, "beta": 92.74, "gamma": 97.81}, "sites": [["N", "2i", 0.0296, 0.1706, 0.864], ["H", "2i", 0.0915, 0.4912, 0.6186], ["H", "2i", 0.1142, 0.4666, 0.1751], ["H", "2i", 0.1412, 0.6707, 0.0243], ["H", "2i", 0.1994, 0.047, 0.7217], ["Cu", "1a", 0, 0, 0], ["C", "2i", 0.0467, 0.5637, 0.1974], ["C", "2i", 0.0628, 0.6876, 0.1075], ["C", "2i", 0.0721, 0.4104, 0.6799], ["C", "2i", 0.1383, 0.1457, 0.7431], ["C", "2i", 0.162, 0.2639, 0.6489], ["I", "2i", 0.3092, 0.2159, 0.458], ["Cl", "2i", 0.4125, 0.1509, 0.1304]]}}, "values": {"formation_energy_eV_per_atom": -0.058, "energy_above_hull_meV_per_atom": 301, "cohesive_energy_eV_per_atom": 4.66, "band_gap_eV": 1.52, "gap_is_direct": true, "least_direct_gap_eV": 1.52, "density_g_per_cm3": 2.73, "volume_Å3_per_atom": 13.23, "magnetic_order": "antiferromagnetic", "kind_of_order_is_decided_in_this_method": true, "net_moment_μB_per_formula_unit": 0.0, "formation_energy_with_spin_orbit_eV_per_atom": -0.057, "band_gap_with_spin_orbit_eV": 1.49, "dimensions_of_bonding": 0, "is_polar": false, "nearest_neighbours_Å": {"H–C": 1.08, "N–C": 1.34, "C–C": 1.38, "N–Cu": 1.99, "C–I": 2.09, "Cu–Cl": 2.3}, "neighbours": {"N": "2 C at 1.34 Å (120° apart) and 1 Cu at 1.99 Å", "H1, H2, H3 and H4": "1 C at 1.08 Å", "Cu": "2 N at 1.99 Å (180° apart) and 4 Cl (2 at 2.30 and 2 at 3.20 Å) [CuN₂Cl₂ square]", "C1 and C3": "1 H at 1.08 Å and 2 C at 1.38 to 1.39 Å (C–C–C 119°)", "C2 and C4": "1 H at 1.08 Å, 1 N at 1.34 Å and 1 C at 1.38 to 1.39 Å (N–C–C 121 to 122°)", "C5": "2 C at 1.39 Å (120° apart) and 1 I at 2.09 Å", "I": "1 C at 2.09 Å", "Cl": "2 Cu at 2.30 and 3.20 Å (92° apart)"}, "shortest_distances_of_other_pairs_Å": {"Cu–C": 2.89}, "lowest_mixture_of_other_formulas": [{"formula": "NH4Cl", "space_group": "P-43m", "share_of_atoms": 0.48, "formation_energy_eV_per_atom": -0.706, "structure_is_from": "the Materials Project"}, {"formula": "C", "share_of_atoms": 0.4}, {"formula": "Cu3I4", "space_group": "P-43m", "share_of_atoms": 0.093, "formation_energy_eV_per_atom": -0.217, "structure_is_from": "OQMD"}, {"formula": "I2", "share_of_atoms": 0.027}], "energy_above_that_mixture_meV_per_atom": 301}, "measured": ["Measured at 120 K: a = 4.010 Å, b = 8.489 Å, c = 10.140 Å, α = 90.86°, β = 92.74° and γ = 97.81° (Puttreddy et al., CrystEngComm, 2018; COD 7230218). The relaxed volume is 3.1% smaller. In the measured cell, the relaxed fractional coordinates put every atom but H within 0.07 Å of its measured place, and every H within 0.19 Å. A measured place of H is often rough, above all where it was found with X-rays, which hardly see H and put it too near the atom that it is bonded to.", "Measured: volume 13.66 Å³/atom (120 K, diffraction)."], "notes_on_the_results": {"notes": ["DFT reaches this structure both by itself and after a learned potential has taken the relaxation's first steps. No distortion of lower symmetry was looked for, except any that an order of spins or orbitals brings, so the crystal may be unstable against one.", "Through its 2 N and 4 Cl, Cu shares edges with 2 Cu. That count leaves out C and I.", "The strongest bonds, judged by their lengths, form separate CuC₁₀N₂H₈I₂Cl₂ groups, and the shortest contact between those is H–H at 2.22 Å. Between atoms other than H it is Cu–Cl at 3.20 Å.", "The formation energy is relative to N₂ molecules, H₂ molecules, fcc Cu, graphite, solid I₂ and Cl₂ molecules."]}, "run_times": {"relaxation_and_ground_state": ["The learned potential PET-MAD, first guess at the structure, which DFT may not use (25 atoms): 21 s on 4 vCPUs (AMD EPYC).", "r²SCAN+rVV10 single point, 14 runs (spin-polarised): from 7 s (25 atoms, 20 k-points, light settings) to 12 s (50 atoms, 12 k-points, light settings) on 16 vCPUs (AMD EPYC), summing to 2.2 min.", "r²SCAN+rVV10 single point (25 atoms, 20 k-points, light settings): 9 s on 4 vCPUs (AMD EPYC).", "r²SCAN+rVV10 relaxation, 7 runs (spin-polarised): from 12 s (25 atoms, 36 k-points, 2 steps) to 53 s (50 atoms, 80 k-points, 2 steps) on 16 vCPUs (AMD EPYC), summing to 3.7 min.", "r²SCAN+rVV10 single point with band energies, 3 runs (50 atoms, spin-polarised): from 22 s (12 k-points, bands at 14 k-points) to 79 s (80 k-points, bands at 95 k-points) on 16 vCPUs (AMD EPYC), summing to 2.8 min.", "r²SCAN+rVV10+SOC single point with band energies (50 atoms, 12 k-points, bands at 14 k-points): 59 s on 16 vCPUs (AMD EPYC).", "Together these used 2.6 vCPU-hours."]}}